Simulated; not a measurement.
{"formula": "Ti3VC4", "space_group": "I4/mmm", "property": "optical response and colour of a metal", "method": {"name": "r²SCAN", "program": "dft", "known_error": "In our tests on 21 metals, its reflectance near 633 nm missed the measured one by 4 percentage points in the median, but by 19 to 28 in copper, TiN and AuAl₂, and in an earlier test by 38 in VN."}, "notes": ["The spectrum is that of independent particles, without local fields or spin–orbit coupling. The free electrons' damping isn't calculated, but taken as 0.1 eV. The transitions between bands are smeared by 0.1 eV, and their lifetimes, which would smooth peaks and dips, are left out.", "A reflectance is a flat surface's at normal incidence, and the colour is that of its mirror reflection in daylight. They and ε are means over polarisations. The film is free-standing and has that mean ε, and the sunlight is AM1.5G. The sphere is far smaller than the wavelength, and a value for a range is a mean over photon energy.", "The lowest plasmon is taken as the first energy at which ε₁ rises through zero with an ε₂ under 2, or under 5 if that zero is sharp. The strongest peak of energy loss can lie far higher. Over 8 eV ε₁ often grazes zero, so the plasmon can be many eV wide, and another zero could have counted. Its energy hasn't been tested against measurement."], "caution": "The crystal's structure or ground state is in some doubt; see the notes after the results.", "structure": {"cell": {"a": 4.28, "c": 8.551}, "sites": [["Ti", "2a", 0, 0, 0], ["Ti", "4d", 0, 0.5, 0.25], ["V", "2b", 0, 0, 0.5], ["C", "4c", 0, 0.5, 0], ["C", "4e", 0, 0, 0.2524]], "relaxed_in": "r²SCAN", "starting_structure": "a calculated one from the Alexandria database"}, "values": {"unscreened_plasma_energy_of_free_electrons_eV": 4.42, "polarisation_of_plasmon_and_onset": "none, as they are those of the mean ε", "lowest_plasmon_eV": 12.34, "interband_onset_eV": null, "reflectance_percent": {"450 nm": 48, "550 nm": 51, "633 nm": 48, "650 nm": 47}, "permittivity_at_633_nm": {"ε1": 13, "ε2": 19}, "interband_ε2": {"0.5 eV": 22, "0.75 eV": 13, "1 eV": 12, "1.25 eV": 12, "1.5 eV": 15, "2 eV": 19, "3 eV": 19, "5 eV": 11}, "colour_CIELAB": {"L*": 76, "a*": -3, "b*": 2, "C*": 4}, "sunlight_absorbed_by_an_opaque_piece_percent": 50, "daylight_through_a_10_nm_film_percent": 20, "width_of_hyperbolic_range_eV": 0.0, "absorption_of_a_small_sphere_in_water_um2_per_um3": {"400 to 700 nm": 10, "700 to 1350 nm": 5.8}, "mean_interband_ε2_from_800_to_2500_nm": 14}, "ground_state": {"method": "r²SCAN", "program": "dft", "energy_above_hull_meV_per_atom": 21, "magnetic_order": "none"}, "notes_on_the_results": {"notes": ["The free electrons' plasma energy is 4.42 eV (4.4 across c and 4.5 along c). The mean ε₁ first rises through zero at 1.01 eV, but with an ε₂ of 14 that is too damped to count as a plasmon. The lowest zero that is sharp, or has little loss, is the plasmon at 12.34 eV.", "Up to 8 eV, the mean ε₂ of the transitions between bands has a local peak of 22 at 2.3 eV. It is already over 1 at 0.3 eV, the lowest energy that is looked at, so no onset is given. A clear window, in which it stays under 1 just above the plasmon, is looked for only where the plasmon lies under 5 eV.", "Between 0.5 and 5 eV, a small sphere of it in water absorbs with its most prominent peak at 1.01 eV, where its cross-section for each volume is 7.5 μm² per μm³ and ε is −0.69 + 13i for the polarisation that absorbs most. By 5 eV that cross-section has risen further, to 44. The sphere's plasmon needs ε₁ near −3.5 and a small ε₂.", "From 4.54 eV to 4.97 eV, ε₁ is negative for one polarisation and positive for another, and that is the widest of several such stretches. But to count as hyperbolic it has to be larger in size than ε₂ in both, and no such range is 0.05 eV wide. Within that stretch it comes nearest at 4.88 eV, where ε is −0.58 + 12i across c and 0.31 + 12i along c.", "The remaining notes are on the crystal's structure and ground state.", "Another structure of this formula, one from Alexandria in space group Cmmm, lies 7 meV per atom below the crystal."]}, "run_times": {"this_property": ["r²SCAN single point with independent-particle optics (8 atoms, 800 k-points, 48 empty bands): 10 min on 4 vCPUs (AMD EPYC)."]}}